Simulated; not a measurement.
{"formula": "Cu2ZnSnSe3S", "space_group": "P1", "property": "band gap under pressure", "method": {"name": "r²SCAN, from cells of slightly less and more volume with the shape and atoms relaxed, at 0 K", "program": "dft", "known_error": "In our tests of r²SCAN on nine mostly stiff crystals without moments, the gap's dE/d ln V was on average 1.0 eV from the measured one and its dE/dP 7 meV per GPa, though a soft crystal's error per GPa can be many times that."}, "notes": ["The slopes leave out spin–orbit coupling, which can change them.", "The remaining notes are on the crystal's structure and ground state.", "r²SCAN puts Cu's and Ag's filled d levels too high, so such a compound's gap is typically 0.6 to 1.1 eV too narrow, and can close."], "structure": {"cell": {"a": 5.625, "b": 5.627, "c": 6.872, "alpha": 114.05, "beta": 113.9, "gamma": 90.16}, "sites": [["Cu", "1a", 0, 0, 0], ["Cu", "1a", 0.2953, 0.7635, 0.5282], ["Zn", "1a", 0.5277, 0.4827, 0.0084], ["Sn", "1a", 0.7702, 0.2402, 0.5157], ["Se", "1a", 0.1623, 0.6411, 0.7755], ["Se", "1a", 0.3739, 0.373, 0.2542], ["Se", "1a", 0.9134, 0.8537, 0.2547], ["S", "1a", 0.6448, 0.1129, 0.7714]], "relaxed_in": "r²SCAN", "starting_structure": "a calculated one from the Materials Project"}, "values": {"gap_slope_with_pressure_meV_per_GPa": 36.7, "gap_slope_with_log_volume_eV": -2.46, "least_direct_gap_slope_with_log_volume_eV": -2.46, "hydrostatic_bulk_modulus_GPa": 67.0}, "ground_state": {"method": "r²SCAN", "program": "dft", "energy_above_hull_meV_per_atom": 16, "band_gap_eV": 0.19, "band_gap_with_spin_orbit_eV": 0.17, "magnetic_order": "none"}, "notes_on_the_results": {"notes": ["With 1% less and more volume (steps of 0.01 in ln V), and the shape and atoms relaxed, the pressure changes by +0.69 and −0.65 GPa, which is a bulk modulus of 67.0 GPa. Each 1% of volume changes a by 0.33%, b by 0.34% and c by 0.34%, and the angles too.", "The r²SCAN gap changes by +25 meV when squeezed and by −24 meV when stretched, so dE/d ln V is −2.46 eV and dE/dP is 36.7 meV per GPa.", "The gap stays direct, so the least direct gap has nearly the same slope."]}, "run_times": {"this_property": ["r²SCAN relaxation in a fixed cell, 9 runs (8 atoms, 294 k-points): from 24 s (1 step) to 55 s (5 steps) on 16 vCPUs (AMD EPYC), summing to 6.1 min.", "r²SCAN single point with band energies, 3 runs (8 atoms, 150 k-points, bands at 409 k-points): 22 to 27 s each on 16 vCPUs (AMD EPYC), summing to 75 s.", "Together these used 2.0 vCPU-hours."]}}